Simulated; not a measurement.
{"formula": "Th3PuO8", "space_group": "R-3m", "property": "orbital make-up of the electronic states", "method": {"name": "r²SCAN+U (U = 1 eV on Pu), with Löwdin's projections of the states", "program": "dft", "known_error": "We haven't tested it with a U on an f shell, and without a U another choice of orbitals often changes a share by 10 to 60% of itself, and typically moves a centre by 0.1 eV, or by 0.3 for an early metal's d and 0.7 for a metal's p."}, "notes": ["The DFT code projects the states on free atoms' orbitals, made orthogonal by Löwdin's method, and our own script averages over energy, so counts and shares are approximate.", "A shell's centre is the mean energy of the middle 80% of its filled states, over all its element's atoms, and its marks are the means around their 10% and 90% points. Its count includes its share of the bonds, so a formally empty shell has one too.", "What a shell has below the lowest energy that is counted, as in the 2s bands of N, O and F, is left out, so its count can be short.", "Energies are from the valence-band top, and states are counted down to −12 eV. A shell may have gaps between its marks, so its centre is a mean and needn't be a level. Weight in a distant band can pull a mark far out, and the centre too.", "The U lowers the filled states of the shell that it acts on and raises the empty ones, so these figures depend on its size.", "In reality the 5f states of Pu are much changed by spin–orbit coupling and by correlation, which are left out, so their figures are only a rough guide.", "The shares of the highest filled and the lowest empty state are means over any states that are degenerate with them. Those within 0.3 eV can differ, since a flatter band nearby can outweigh that state.", "In reality the 5f states of Th and Pu are much changed by spin–orbit coupling and by correlation, which are left out, so their figures are only a rough guide.", "The rest of the states lies in shells that aren't named, such as most elements' outer s, or in no orbital, as between the atoms. Most metals' empty p shells aren't projected on, so their neighbours' counts and shares take in part of that weight.", "The d shells of Th and Pu are wide enough to take in part of the neighbours' states, so their weight in the filled states can be too high.", "The f shell of Th is empty in the free atom, so its count is mixed in from other states, and its weight in the filled states depends much on the projection.", "These states are calculated without spin–orbit coupling, which would split Th 5f and Th 6d.", "The remaining notes are on the crystal's structure and ground state.", "r²SCAN+U can choose the wrong magnetic order, or give one to a crystal that really has none."], "caution": "The crystal's structure or ground state is in some doubt; see the notes after the results.", "values": {"filled_shells": {"Th 6d": {"electrons_per_atom": 1.3, "centre_eV": -3.29, "lower_mark_eV": -4.2, "upper_mark_eV": -1.8}, "Th 5f": {"electrons_per_atom": 0.6, "centre_eV": -1.98, "lower_mark_eV": -3.4, "upper_mark_eV": -1.1}, "Pu 6d": {"electrons_per_atom": 1.3, "centre_eV": -3.23, "lower_mark_eV": -4.2, "upper_mark_eV": -1.7}, "Pu 5f": {"electrons_per_atom": 4.7, "centre_eV": -1.28, "lower_mark_eV": -2.8, "upper_mark_eV": -0.3}, "O 2p": {"electrons_per_atom": 4.7, "centre_eV": -2.35, "lower_mark_eV": -3.9, "upper_mark_eV": -1.0}}, "shares_within_0.3_eV_of_the_valence_band_top_percent": {"Pu 5f": 50, "O 2p": 43, "Th 5f": 2, "Th 6d": 1, "Pu 6d": 1, "the rest": 3}, "shares_within_0.3_eV_of_the_conduction_band_bottom_percent": {"Pu 5f": 89, "O 2p": 7, "Th 5f": 1, "Pu 6d": 1, "the rest": 1}, "shares_of_the_highest_filled_state_percent": {"Pu 5f": 48, "O 2p": 42, "Th 5f": 4, "the rest": 5}, "shares_of_the_lowest_empty_state_percent": {"Pu 5f": 91, "O 2p": 5, "Pu 6d": 2, "Th 5f": 1, "the rest": 1}, "other_spins_edge_below_the_valence_band_top_eV": 0.75, "other_spins_edge_above_the_conduction_band_bottom_eV": 0.96, "top_and_bottom_have_opposite_spins": false}, "structure": {"cell": {"a": 3.927, "c": 38.517}, "sites": [["Th", "3a", 0, 0, 0], ["Th", "6c", 0, 0, 0.2486], ["Pu", "3b", 0, 0, 0.5], ["O", "6c", 0, 0, 0.0634], ["O", "6c", 0, 0, 0.1856], ["O", "6c", 0, 0, 0.3121], ["O", "6c", 0, 0, 0.4391]], "relaxed_in": "r²SCAN+U (U = 1 eV on Pu)", "starting_structure": "a guess, made by putting other elements into another crystal's structure, and relaxing or resizing it with learned potentials"}, "ground_state": {"method": "r²SCAN+U", "program": "dft", "energy_above_hull_meV_per_atom": 8, "magnetic_order": "ferromagnetic", "kind_of_order_is_decided_in_this_method": false}, "notes_on_the_results": {"notes": ["The remaining notes are on the crystal's structure and ground state.", "The ground state's moments on plutonium are the spins alone, without the orbital moments that spin–orbit coupling brings. The real moments on plutonium, and their order, may be quite different, or they may vanish.", "The magnetic order is undecided, since the lowest states are too close to rank with confidence.", "The electrons with a U may settle in several states, and this is the lowest that a search found in this cell."]}, "run_times": {"this_property": ["r²SCAN+U single point with density of states (12 atoms, 8×8×8 k-mesh, 16×16×16 k-mesh for the density of states, spin-polarised): 1.9 min on 16 vCPUs (Intel Xeon)."]}}